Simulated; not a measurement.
{"formula": "YTi2Zn9", "space_group": "R-3m", "property": "electric field gradients and quadrupole couplings", "method": {"name": "r²SCAN", "program": "dft", "known_error": "In our tests on 74 crystals, none a known magnet or with a U, 83 quadrupole couplings lay typically 10% from the measured ones, but small ones can be far off, and in four salts with nearly degenerate d orbitals Fe's Mössbauer splittings were mostly 1.6 to 3 times too large."}, "notes": ["The gradients are for atoms at rest. Vzz is the tensor's principal value of largest size. A coupling is the size of eQVzz/h, for the isotope's tabulated quadrupole moment Q (Stone, IAEA, INDC(NDS)-0833, 2021). A site's number counts its element's sites in the structure's order.", "The gradients are those of the magnetic state, whose order, uneven filling of the orbitals or slight distortion can give a site a gradient or an asymmetry that the structure's symmetry forbids. Where it makes a site's atoms differ, the largest is given. An NQR line leaves out the hyperfine field of that order, which would split it.", "The remaining notes are on the crystal's structure and ground state.", "r²SCAN can give a metal moments that are too large, or that the real one lacks, and can choose the wrong order."], "caution": "Some of these results are doubtful; see the notes after them.", "structure": {"cell": {"a": 5.124, "c": 24.708}, "sites": [["Y", "3a", 0, 0, 0], ["Ti", "6c", 0, 0, 0.1474], ["Zn", "3b", 0, 0, 0.5], ["Zn", "6c", 0, 0, 0.3349], ["Zn", "18h", 0.1632, 0.8368, 0.2471]], "relaxed_in": "r²SCAN", "starting_structure": "a guess, made by putting other elements into a known structure and scaling its cell"}, "values": {"sites": {"Y": {"Vzz_1e21_V_per_m2": 0.5, "asymmetry": 0.0}, "Ti": {"Vzz_1e21_V_per_m2": 0.26, "asymmetry": 0.0, "isotope": "49Ti", "quadrupole_coupling_size_MHz": 1.53, "highest_NQR_line_MHz": 0.328}, "Zn1": {"Vzz_1e21_V_per_m2": 1.57, "asymmetry": 0.0, "Vzz_axis": "along c", "isotope": "67Zn", "quadrupole_coupling_size_MHz": 4.64, "highest_NQR_line_MHz": 1.39}, "Zn2": {"Vzz_1e21_V_per_m2": -2.59, "asymmetry": 0.0, "Vzz_axis": "along c", "isotope": "67Zn", "quadrupole_coupling_size_MHz": 7.63, "highest_NQR_line_MHz": 2.29}, "Zn3": {"Vzz_1e21_V_per_m2": 1.31, "asymmetry": 0.12, "Vzz_axis": "at 29° to its shortest bond (to Zn)", "isotope": "67Zn", "quadrupole_coupling_size_MHz": 3.87, "highest_NQR_line_MHz": 1.16}}}, "ground_state": {"method": "r²SCAN", "program": "dft", "energy_above_hull_meV_per_atom": 12, "magnetic_order": "ferromagnetic"}, "notes_on_the_results": {"notes": ["At Zn1, a coarser mesh of k-points changes the gradient by 5%.", "At Y and Ti, a coarser mesh of k-points may change the gradient by up to a quarter, or by 0.04 × 10²¹ V/m² where it is small."]}, "run_times": {"this_property": ["r²SCAN single point with electric field gradients, 2 runs (12 atoms, spin-polarised): 23 s (500 k-points) and 48 s (1,323 k-points) on 16 vCPUs (AMD EPYC)."]}}